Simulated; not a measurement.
{"subject": "Segregation of Mo in place of Si to the coincidence interface of C54 TiSi2(001) with Si-terminated 3C-SiC(111)", "series": ["Guests in place of Si at the coincidence interface of C54 TiSi2(001) with Si-terminated 3C-SiC(111), in which the guest changes", "Mo in place of Si at the interfaces of TiSi2 (C54), in which the other material or the faces that meet changes"], "method": "Plane-wave PAW r²SCAN, at a cutoff of 450 eV, with no spin–orbit coupling, zero-point energy or entropy. The periodic cell has 119 sites and one guest for every 0.59 nm² of the interface, 8.2 Å from its images. Its size is fixed, and its second interface, whose atoms are held, is 14.9 Å away across the TiSi2. The learned potential PET-MAD proposed forms at the interface from 62 starts. r²SCAN relaxed 6 of those forms, mostly the likeliest to be lowest. The perfect crystal, in a cell of 96 sites, was searched likewise. Throughout, the perfect crystal included, the guest replaces one Si atom. It may prefer another sort of site, which isn't compared here. A guest beside a vacancy wasn't tried, and a large one may lie lower there. Nor was it tried on the sites of the SiC or inside that, where it may lie lower. Relaxations ran to 0.015 eV/Å, looser than the program's default, on 6 k-points with a Gaussian smearing of 0.25 eV. Each energy is a single point on 39 k-points, at a smearing of 0.15 eV, with a search for lower electronic states, extrapolated to no smearing. In those the program solves a few k-points and interpolates to the rest, which isn't its default, and the search's trials take a coarser mesh. The other cells' meshes are about as dense. The other methods are such single points on r²SCAN's lowest structures, scaled to their own volume of TiSi2: PBEsol (390 eV, lengths × 0.996) and RPBE (390 eV, lengths × 1.0114). Neighbours are an element's atoms up to 1.25 times as far as its nearest. A segregation energy is a form's energy less that of the guest's lowest form in the perfect crystal, so a negative one means that the interface binds it. Whether the guest would dissolve or precipitate isn't tested.", "known_errors": "In our tests on 6 cases at interfaces, twice the area moved the lowest segregation energy by 0.04 eV on average (8% of the mean size, and at most 0.11 eV), and the change in the work of separation by 0.07 eV on average (8% of the mean size, and at most 0.18 eV). Harder searches on other potentials found a form over 0.05 eV lower, in the bulk or at the interface, in none of 20 random cases, and on the faces in 4 of 20. None of those tests had a compound wire or SiO2. ", "lab_check": "Too few measurements could be compared to pass or fail our segregation energies at interfaces. Against the only one, a loosely measured enthalpy at Al's interface with Al₂O₃, r²SCAN bound the guest too weakly, by 57% of the measured size.", "clean_interface": {"method": "r²SCAN", "surface_cells_of_wire_and_partner": [3, 7], "angle_between_their_shortest_lattice_vectors_deg": 10.7, "wire_strain_percent": 0, "partner_principal_strains_percent": [1.6, 1.0], "wire_thickness_A": 14.9, "partner_thickness_A": 10.3, "wire_atoms_in_a_full_layer": 9, "wire_atoms_added_at_the_interface": 0, "wires_outer_layers": [{"atoms": 9, "spacing_from_the_partners_first_layer_A": 2.26}], "pairs_across_the_interface": {"Si-C": {"shortest_A": 3.11}, "Si-Si": {"shortest_A": 2.36, "within_2.66_A": {"pairs_per_nm2": 10.2, "mean_A": 2.51}}, "Ti-C": {"shortest_A": 2.49, "within_2.83_A": {"pairs_per_nm2": 3.4, "mean_A": 2.57}}, "Ti-Si": {"shortest_A": 2.61, "within_3.25_A": {"pairs_per_nm2": 15.3, "mean_A": 2.81}}}, "work_of_separation_J_m2": 2.83, "parted_face": "The faces keep the interface's own arrangement or number of atoms, so they aren't both perfect.", "work_of_adhesion_against_a_perfect_face_J_m2": 2.8, "work_of_parting_one_layer_within_the_wire_J_m2": 2.85, "found_by": "learned potentials' searches over translations and the number of the wire's formula units, with the lowest forms relaxed in r²SCAN. The orientation and termination were chosen, and the interface was kept sharp.", "antisites": "The clean interface already has Ti on a site of the crystal's Si (0.8 Å from the plane) and Si on a site of the crystal's Ti (1.4 Å from the plane). Sites here are named by their atoms in the clean cell. So a guest or vacancy in such an atom's place is really on the other sublattice, and its binding includes that antisite's removal, while the other element in its place restores the crystal's order."}, "in_the_perfect_crystal": [{"form": "in place of Si", "r²SCAN": {"site_without_the_guest": {"neighbours": "5 Si at a mean 2.66 Å and 5 Ti at a mean 2.67 Å", "Voronoi_volume_A3": 13.9}, "guest_to_neighbours_A": {"Ti": [2.56, 2.57, 2.62, 2.86, 2.86], "Si": [2.61, 2.61, 2.67, 2.67, 2.79, 2.98, 2.98]}, "guest_Voronoi_volume_A3": 14.0, "largest_move_of_the_host_A": 0.13, "guest_Bader_charge_e": -0.16, "guest_Hirshfeld_moment_muB": 0.0}, "PBEsol": {"guest_Hirshfeld_moment_muB": 0.0}, "RPBE": {"guest_Hirshfeld_moment_muB": 0.0}}], "at_the_interface": [{"form": "in place of Si, 1.4 Å from the plane (the roomiest site)", "such_places_per_nm2": 1.7, "r²SCAN": {"site_without_the_guest": {"neighbours": "6 Si at a mean 2.65 Å, 2 Ti at a mean 2.67 Å and 3 C at a mean 3.68 Å", "Voronoi_volume_A3": 15.4}, "guest_to_neighbours_A": {"Si": [2.41, 2.46, 2.54, 2.65, 2.68, 2.69, 2.73, 2.82], "Ti": [2.64, 2.98, 3.13]}, "guest_Voronoi_volume_A3": 14.1, "largest_move_of_the_host_A": 0.58, "guest_Bader_charge_e": -0.03, "guest_Hirshfeld_moment_muB": 0.0, "segregation_energy_eV": -2.8}, "PBEsol": {"guest_Hirshfeld_moment_muB": 0.0}, "RPBE": {"guest_Hirshfeld_moment_muB": 0.0}}, {"form": "in place of Si, 1.3 Å from the plane", "such_places_per_nm2": 1.7, "r²SCAN": {"site_without_the_guest": {"neighbours": "3 Ti at a mean 2.61 Å, 7 Si at a mean 2.77 Å and 3 C at a mean 3.50 Å", "Voronoi_volume_A3": 14.8}, "guest_off_that_site_A": 0.79, "guest_to_neighbours_A": {"Si": [2.46, 2.54, 2.57, 2.62, 2.72, 2.73, 2.73, 2.96], "Ti": [2.86, 2.88, 3.23, 3.38], "C": [3.31, 3.72, 3.94]}, "guest_Voronoi_volume_A3": 15.0, "largest_move_of_the_host_A": 0.7, "guest_Bader_charge_e": 0.05, "guest_Hirshfeld_moment_muB": 0.0, "segregation_energy_eV": -2.05}}, {"form": "in place of Si, 2.8 Å from the plane (the tightest site)", "such_places_per_nm2": 1.7, "r²SCAN": {"site_without_the_guest": {"neighbours": "7 Si at a mean 2.67 Å and 4 Ti at a mean 2.69 Å", "Voronoi_volume_A3": 13.6}, "guest_off_that_site_A": 0.89, "guest_to_neighbours_A": {"Si": [2.42, 2.47, 2.55, 2.58, 2.6, 2.73, 2.83], "Ti": [2.71, 2.95, 3.03, 3.11, 3.32]}, "guest_Voronoi_volume_A3": 14.3, "largest_move_of_the_host_A": 0.59, "guest_Bader_charge_e": 0.03, "guest_Hirshfeld_moment_muB": 0.0, "segregation_energy_eV": -1.86}}, {"form": "in place of Si, 0.7 Å from the plane", "such_places_per_nm2": 1.7, "r²SCAN": {"site_without_the_guest": {"neighbours": "4 Si at a mean 2.54 Å, 3 Ti at a mean 2.62 Å and 3 C at a mean 3.47 Å", "Voronoi_volume_A3": 14.8}, "guest_off_that_site_A": 1.19, "guest_to_neighbours_A": {"C": [2.46], "Si": [2.46, 2.48, 2.49, 2.54, 2.76, 2.82, 2.87, 2.97, 3.02], "Ti": [2.86, 3.26, 3.42, 3.49]}, "guest_Voronoi_volume_A3": 14.5, "largest_move_of_the_host_A": 0.8, "guest_Bader_charge_e": 0.13, "guest_Hirshfeld_moment_muB": 0.0, "segregation_energy_eV": -1.5}}, {"form": "in place of Si, 2.8 Å from the plane", "such_places_per_nm2": 1.7, "r²SCAN": {"site_without_the_guest": {"neighbours": "6 Si at a mean 2.68 Å and 5 Ti at a mean 2.76 Å", "Voronoi_volume_A3": 14.2}, "guest_off_that_site_A": 0.71, "guest_to_neighbours_A": {"Si": [2.44, 2.45, 2.61, 2.65, 2.75, 2.77, 2.91], "Ti": [2.67, 2.89, 2.94, 3.07, 3.23]}, "guest_Voronoi_volume_A3": 14.6, "largest_move_of_the_host_A": 0.48, "guest_Bader_charge_e": -0.03, "guest_Hirshfeld_moment_muB": 0.0, "segregation_energy_eV": -1.45}}, {"form": "in place of Si, 3.3 Å from the plane", "such_places_per_nm2": 1.7, "r²SCAN": {"site_without_the_guest": {"neighbours": "6 Si at a mean 2.73 Å and 5 Ti at a mean 2.70 Å", "Voronoi_volume_A3": 14.2}, "guest_off_that_site_A": 0.44, "guest_to_neighbours_A": {"Si": [2.58, 2.6, 2.68, 2.7, 2.76, 2.79, 2.92, 3.06], "Ti": [2.63, 2.71, 2.72, 2.92, 3.0]}, "guest_Voronoi_volume_A3": 14.4, "largest_move_of_the_host_A": 0.29, "guest_Bader_charge_e": -0.05, "guest_Hirshfeld_moment_muB": 0.0, "segregation_energy_eV": -1.11}}], "lowest_form": {"segregation_energy_eV": {"r²SCAN": -2.8, "PBEsol": -2.66, "RPBE": -2.63}, "agreement": "The methods agree on the sign. In r²SCAN, PBEsol and RPBE the interface binds the guest. They span 0.17 eV, or 6% of the largest."}, "cohesion": {"method": "The cell is parted between its two materials by 13 Å of vacuum, with a dipole correction, and relaxed. The change in the work of separation is the guest's energy on the faces less that in its lowest form at the interface (Rice and Wang's measure), so a positive one strengthens it and a negative one embrittles it. This is ideal brittle parting, with no plasticity, and it matters only as far as the guest gathers there. r²SCAN relaxed 4 of the potential's forms on the faces. The two materials stay joined at the cell's second interface.", "lab_check": "This sort missed its lab check, of the sign of a guest's effect on adhesion. With the guest in the lowest form that counted on either face, r²SCAN (in some cases r²SCAN+rVV10) had the right sign in 12 of 13 cases where it lowers a measured adhesion, and in 6 of 11 where it raises one (3 of 11 before we found values on oxides' faces unsound, and stopped counting them). With the guest kept on the wire's face those were 9 of 13 and 9 of 11. Most of the measurements are loose, and a bare face can be far more reactive than a real one.", "doubts": ["Some of these results are doubtful; see the notes after them."], "with_the_guest_on_the_face_of_the_wire": {"form": "in place of Si, 0.6 Å beneath the outermost plane of the face of TiSi2, though open to the vacuum", "r²SCAN": {"site_without_the_guest": {"neighbours": "4 Si at a mean 2.60 Å and 3 Ti at a mean 2.66 Å"}, "guest_off_that_site_A": 0.87, "guest_to_neighbours_A": {"Si": [2.45, 2.51, 2.53, 2.55, 2.56, 2.63], "Ti": [2.77, 2.82, 3.24, 3.32]}, "largest_move_of_the_host_A": 0.66, "guest_Bader_charge_e": 0.03, "guest_Hirshfeld_moment_muB": 0.0, "change_in_work_function_eV": 0.11, "segregation_energy_eV": -2.09}, "PBEsol": {"guest_Hirshfeld_moment_muB": 0.0}, "RPBE": {"guest_Hirshfeld_moment_muB": 0.0}, "change_in_work_of_separation_eV_per_guest": {"r²SCAN": 0.71, "PBEsol": 0.66, "RPBE": 0.68}}, "with_the_guest_on_the_face_of_the_other_material": {"form": "1.6 Å beyond the outermost plane of the face of SiC, with one Si site left empty on the other face", "r²SCAN": {"site_without_the_guest": {"neighbours": "5 Si at a mean 2.66 Å and 2 Ti at a mean 2.60 Å"}, "guest_to_neighbours_A": {"C": [2.26], "Si": [2.38, 2.38, 2.43]}, "largest_move_of_the_host_A": 0.29, "guest_Bader_charge_e": 0.18, "guest_Hirshfeld_moment_muB": 0.99, "change_in_work_function_eV": -1.59}, "PBEsol": {"guest_Hirshfeld_moment_muB": 0.78}, "RPBE": {"guest_Hirshfeld_moment_muB": 0.92}}, "notes_on_the_results": {"doubts": ["In r²SCAN, PBEsol and RPBE, on the faces, the cell without the guest is magnetic, and the guest can change its moments."]}}, "structure": {"about": "The lowest form at the interface, relaxed in r²SCAN, in Å, from the guest outwards. The interface is normal to z.", "cell": [[7.115, 4.132, 0.0], [-7.158, 4.132, 0.0], [-0.29, -1.287, 25.18]], "atoms": "Mo 0.00 0.00 0.00; Si -0.14 -1.44 -1.93; Si -0.05 1.46 -1.98; Si -0.22 -0.36 2.50; Ti -2.21 -1.27 0.66; Si -0.14 2.64 0.24; Si 0.01 -2.67 0.29; Si 2.30 -1.35 0.30; Si 2.29 1.45 0.28; Si -2.48 1.32 0.16; Ti 2.32 0.01 -1.88; Ti -2.46 -0.01 -1.94; C 0.07 1.41 3.22; Si 1.78 1.94 2.58; C 1.09 -1.56 3.27; C -1.97 -1.02 3.12; Si -1.25 2.61 2.56; Si 2.78 -0.99 2.62; Si 2.28 2.78 -1.80; Si -2.50 2.71 -1.92; Si -3.31 0.25 2.59; Si 1.08 0.66 -4.03; Si 0.71 -3.28 2.61; Si -1.25 -0.68 -4.04; Ti -0.10 4.13 -1.86; Si -2.33 -2.88 2.63; C 3.09 0.76 3.29; Ti 1.13 -2.08 -4.02; Ti 4.72 -0.07 0.24; Ti -1.29 2.07 -4.06; C -2.97 2.00 3.21; Ti -4.93 0.00 0.41; Si 4.69 1.47 -1.78; Si 0.07 1.39 5.10; Si -4.77 1.39 -1.85; Si 3.52 -0.67 -4.02; Si 1.11 3.46 -4.00; Si 1.09 -1.56 5.12; Si -3.70 0.67 -4.02; Si -1.97 -0.99 5.05; Ti 3.46 2.06 -3.99; C 1.42 0.20 5.75; C -5.03 -0.36 3.12; C -1.63 0.78 5.69; Si 3.11 0.78 5.14; C -0.61 -2.15 5.72; Si -2.99 1.98 5.10; Si 1.11 -0.68 -6.14; Si -1.33 0.66 -6.15; C 0.40 3.16 5.72; Ti 1.06 2.07 -6.15; Ti -1.28 -2.08 -6.15; C 2.47 -2.75 5.71; C -3.66 -1.56 5.70; C 6.20 0.20 3.30; Si 3.44 0.68 -6.13; Si 5.81 0.68 -3.98; Si -5.03 -0.38 5.07; Si -3.65 -0.68 -6.13; Si -1.27 3.48 -6.14; C 4.48 -0.39 5.75; Ti -3.68 2.07 -6.14; Si 1.43 0.20 7.63; Si -1.63 0.78 7.59; Si -0.61 -2.15 7.60; Si 6.18 0.20 5.15; Si 0.40 3.15 7.60; C -0.27 -0.38 8.23; Ti -0.11 0.00 -8.25; Si 2.48 -2.76 7.60; Si -3.66 -1.57 7.60; C 1.76 1.99 8.22; Si 2.22 -1.38 -8.25; Si 2.28 1.36 -8.25; Si -6.10 0.66 -6.13; C -1.31 2.55 8.21; Si -2.44 1.38 -8.26; Si -2.51 -1.36 -8.24; Si -0.06 -2.76 -8.30; Si -0.17 2.75 -8.31; C 2.79 -1.00 8.24; Si 4.48 -0.39 7.62; C -3.32 0.19 8.24; C 0.77 -3.34 8.21; C -2.29 -2.74 8.22; Ti 4.65 -0.03 -8.26; Ti -4.88 0.03 -8.25; Si -0.25 -0.39 10.10; Si 1.79 1.96 10.11; Si -0.17 -1.39 -10.36; Si -1.29 2.56 10.08; Si -0.10 1.40 -10.39; Si 2.80 -0.97 10.15; Si 0.77 -3.34 10.07; Si -3.32 0.18 10.15; Ti 2.33 -0.02 -10.42; Si -2.31 -2.76 10.11; Ti -2.59 0.02 -10.43; C 0.05 1.42 10.71; Si 2.17 2.72 -10.27; C 1.08 -1.56 10.78; C -1.92 -0.99 10.78; Si -2.54 2.65 -10.42; C 3.13 0.80 10.64; Ti -0.16 4.14 -10.54; C -2.99 1.93 10.78; Si 4.67 1.43 -10.27; C -0.92 -3.97 10.70; Si -4.86 1.48 -10.41; C -5.01 -0.36 10.78; Si 1.11 0.53 -12.51; Si -1.34 -0.51 -12.50; Ti -1.57 0.71 12.51; Ti 1.01 -1.99 -12.57; Si 1.00 2.96 -12.58; Ti 3.41 2.07 -12.36; Si 4.05 -0.39 -12.49; Si -4.28 0.42 -12.50; Si 5.55 -0.07 12.57"}, "run_times": ["relaxations with the learned potential PET-MAD, which propose the guest's sites, 3 runs (96 to 119 atoms): 185 to 245 s each on 16 vCPUs (AMD EPYC, Intel Xeon).", "r²SCAN relaxation, 25 runs (96 to 119 atoms): 79 to 983 s each on 8 vCPUs (AMD EPYC, AMD EPYC 9755, Intel Xeon, Intel Xeon 6975P-C).", "r²SCAN single point, with a search for lower electronic states, in the DFT code, 9 runs (96 to 119 atoms): 330 to 692 s each on 8 vCPUs (AMD EPYC, AMD EPYC 9755, Intel Xeon 6975P-C).", "PBEsol stresses of the perfect crystal, for its lattice, in the DFT code (6 atoms): 76 s on 16 vCPUs (AMD EPYC).", "PBEsol single point, with a search for lower electronic states, in the DFT code, 4 runs (96 to 119 atoms): 151 to 288 s each on 8 vCPUs (AMD EPYC, AMD EPYC 9755).", "RPBE stresses of the perfect crystal, for its lattice, in the DFT code (6 atoms): 59 s on 16 vCPUs (AMD EPYC).", "RPBE single point, with a search for lower electronic states, in the DFT code, 4 runs (96 to 119 atoms): 175 to 350 s each on 8 vCPUs (AMD EPYC, Intel Xeon, Intel Xeon 6975P-C).", "r²SCAN single point, with a search for lower electronic states, in the DFT code (119 atoms): 1,363 s on 16 vCPUs (AMD EPYC).", "r²SCAN single point, with a search for lower electronic states, in the DFT code, 6 runs (119 atoms): 48 to 74 s each on one H100.", "PBEsol single point, with a search for lower electronic states, in the DFT code, 4 runs (119 atoms): 29 to 46 s each on one H100.", "RPBE single point, with a search for lower electronic states, in the DFT code, 4 runs (119 atoms): 35 to 54 s each on one H100."]}